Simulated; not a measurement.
{"formula": "ZrPd5Au2", "space_group": "Pbam", "property": "optical response and colour of a metal", "method": {"name": "r²SCAN", "program": "dft", "known_error": "In our tests on 21 metals, its reflectance near 633 nm missed the measured one by 4 percentage points in the median, but by 19 to 28 in copper, TiN and AuAl₂, and in an earlier test by 38 in VN."}, "notes": ["The spectrum is that of independent particles, without local fields or spin–orbit coupling. The free electrons' damping isn't calculated, but taken as 0.1 eV. The transitions between bands are smeared by 0.1 eV, and their lifetimes, which would smooth peaks and dips, are left out.", "A reflectance is a flat surface's at normal incidence, and the colour is that of its mirror reflection in daylight. They and ε are means over polarisations. The film is free-standing and has that mean ε, and the sunlight is AM1.5G. The sphere is far smaller than the wavelength, and a value for a range is a mean over photon energy.", "r²SCAN puts the filled d bands of Au too high, so any transitions from them begin too low, in a true metal by some tenths of an eV.", "The lowest plasmon is taken as the first energy at which ε₁ rises through zero with an ε₂ under 2, or under 5 if that zero is sharp."], "values": {"unscreened_plasma_energy_of_free_electrons_eV": 3.79, "least_unscreened_plasma_energy_over_polarisations_eV": 3.08, "polarisation_of_plasmon_and_onset": "along a", "lowest_plasmon_eV": null, "interband_onset_eV": null, "reflectance_percent": {"450 nm": 56, "550 nm": 56, "633 nm": 60, "650 nm": 61}, "permittivity_at_633_nm": {"ε1": -2.4, "ε2": 24}, "interband_ε2": {"0.5 eV": 53, "0.75 eV": 39, "1 eV": 38, "1.25 eV": 42, "1.5 eV": 40, "2 eV": 24, "3 eV": 17, "5 eV": 6.1}, "plasmonic_quality_−ε1/ε2_at_633_nm": 0.1, "colour_CIELAB": {"L*": 80, "a*": 2, "b*": 1, "C*": 2}, "sunlight_absorbed_by_an_opaque_piece_percent": 39, "daylight_through_a_10_nm_film_percent": 20, "width_of_hyperbolic_range_eV": 0.0, "absorption_of_a_small_sphere_in_water_um2_per_um3": {"400 to 700 nm": 13, "700 to 1350 nm": 3.5}, "mean_interband_ε2_from_800_to_2500_nm": 42}, "structure": {"cell": {"a": 5.652, "b": 11.245, "c": 4.06}, "sites": [["Zr", "2a", 0, 0, 0], ["Pd", "2c", 0, 0.5, 0], ["Pd", "4g", 0.0112, 0.2424, 0], ["Pd", "4h", 0.2407, 0.8791, 0.5], ["Au", "4h", 0.2334, 0.6291, 0.5]], "relaxed_in": "r²SCAN", "starting_structure": "a calculated one from the Alexandria database"}, "ground_state": {"method": "r²SCAN", "program": "dft", "energy_above_hull_meV_per_atom": 21, "magnetic_order": "none"}, "notes_on_the_results": {"notes": ["The free electrons' plasma energy is 3.79 eV (4.7 along a, 3.1 along b and 3.3 along c). The plasmon is given for light polarised along a, where the crystal conducts best. That polarisation's ε₁ first rises through zero at 0.94 eV, but with an ε₂ of 33 that is too damped to count as a plasmon. That polarisation has no plasmon up to 24 eV.", "For light polarised along a, the ε₂ of the transitions between bands is already over 1 at 0.3 eV, the lowest energy that is looked at, so no onset is given.", "At 633 nm, by axis, ε is −4.0 + 21i along a, 4.6 + 31i along b and −8.0 + 20i along c. Depending on the polarisation, it reflects 58% along a, 59% along b and 63% along c, a contrast of 5 points.", "The absorption of a small sphere of it in water has no strong, clear peak between 0.5 and 5 eV, but rises to 87 μm² per μm³ by 5 eV. The sphere's plasmon needs ε₁ near −3.5 and a small ε₂.", "From 1.22 eV to 2.61 eV, ε₁ is negative for one polarisation and positive for another, and that is the widest of several such stretches. But to count as hyperbolic it has to be larger in size than ε₂ in both, and no such range is 0.05 eV wide. Within that stretch it comes nearest at 1.52 eV, where ε is −5.2 + 37i along a, 9.6 + 39i along b and −11 + 43i along c."]}, "run_times": {"this_property": ["r²SCAN single point with independent-particle optics (16 atoms, 240 k-points, 120-point k-mesh for the optics, 280 bands, k·p interpolation between the k-points): 2.8 min on 4 vCPUs (AMD EPYC)."]}}